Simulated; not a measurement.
{"formula": "YVW2O8", "space_group": "P2/c", "property": "refractive index and optical absorption", "method": {"name": "r²SCAN+U by independent particles, moved to HSE06's gap, without excitons, local fields, phonons or spin–orbit coupling", "program": "dft", "known_error": "We have no test on magnets, and in our tests on 54 other crystals with direct gaps over 1.2 eV, it missed the refractive index measured below the gap by 3% on average."}, "notes": ["Those differ slightly, which adds to the error of any difference between the runs, and can by itself fail a check.", "In a magnet one shift for all transitions is crude, and those within an ion's own shell, which colour many such crystals, are missing. If p, d or f levels of W form a band edge, spin–orbit coupling mixes them, which can brighten a weak or forbidden transition, though not one that parity forbids, and can shrink the spread between polarisations.", "Spin–orbit coupling, which is left out, may change the gap and this spectrum.", "The onsets share the error of HSE06's gap. In our tests on 44 magnetic insulators of 3d metals, HSE06 missed the measured gap, mostly an edge of absorption, by 0.7 eV on average, and was usually too wide.", "The remaining notes are on the crystal's structure and ground state.", "The gap in r²SCAN+U may be too narrow, but a U on Mo or W can also open a gap in a crystal that is really a metal.", "The magnetic orders were compared without spin–orbit coupling, which is strong on W, and can change which is lowest.", "r²SCAN+U can choose the wrong magnetic order, or give one to a crystal that really has none."], "caution": "Some of these results are doubtful; see the notes after them.", "values": {"refractive_index_at_long_wavelengths": 2.55, "electronic_permittivity": 6.51, "refractive_index_at_589_nm": 2.43, "refractive_index_at_589_nm_by_polarisation": {"at 4° from a": 2.33, "along b": 2.4, "nearly perpendicular to the ab plane": 2.55}, "birefringence_at_long_wavelengths": 0.585, "birefringence_at_589_nm": 0.218, "abbe_number": null, "onset_of_direct_absorption_at_1_per_μm_eV": 1.03, "onset_above_band_gap_eV": 0.1, "onset_of_direct_absorption_at_10_per_μm_eV": 2.32, "direct_absorption_at_589_nm_per_μm": 6.3, "efficiency_of_an_ideal_solar_cell_0.5_μm_thick_by_direct_absorption_percent": 27.6}, "structure": {"cell": {"a": 5.218, "b": 5.652, "c": 10.764, "beta": 116.05}, "sites": [["Y", "2e", 0, 0.1721, 0.25], ["V", "2f", 0.5, 0.8328, 0.25], ["W", "4g", 0.2407, 0.3373, 0.9952], ["O", "4g", 0.1737, 0.4001, 0.6153], ["O", "4g", 0.251, 0.1131, 0.1227], ["O", "4g", 0.2861, 0.146, 0.8583], ["O", "4g", 0.3279, 0.3818, 0.4075]], "relaxed_in": "r²SCAN+U (U = 1 eV on V and 3 eV on W)", "starting_structure": "a calculated one from the Materials Project"}, "ground_state": {"method": "r²SCAN+U", "program": "dft", "energy_above_hull_meV_per_atom": 64, "magnetic_order": "ferromagnetic"}, "notes_on_the_results": {"notes": ["Every transition is moved up by 0.21 eV, which makes the least direct gap 1.03 eV, as in HSE06. The band gap in HSE06 is 0.93 eV, and without phonons nothing is absorbed between the two.", "The transition across r²SCAN+U's least direct gap, at Γ, is weak: its Kane energy 2|p|²/m is 0.20 eV, as a mean over polarisations. No transition at that point up to 3.0 eV higher has a mean Kane energy of 1 eV.", "Some polarisation reaches 1 per μm at 1.03 eV, and at 1.18 eV all of them do, a spread of 0.15 eV. The first polarisation lies at 28° from c and the last at 50° from a, 86° apart.", "Up to 8 eV, the mean ε₂, smoothed by 0.1 eV, has peaks of 3.2 at 1.2 eV, 2.3 at 2.6 eV, 1.6 at 3.9 eV and 5.7 at 5.8 eV.", "Light of 589 nm lies above the direct gap, so the index there is the real part of a complex one, which we haven't tested and which can change fast with the wavelength. The mean index rises by 0.0311 from 656 to 486 nm, for an Abbe number of 45.9, which doesn't count, since the crystal absorbs at or near those wavelengths.", "Sunlight (AM1.5G) offers 51.6 mA/cm² above the band gap of 0.93 eV, of which a film 500 nm thick on a mirror, with no reflection at its front, absorbs 46.4 by direct transitions. With only the radiative loss of a perfect absorber with that gap, a film's efficiency would be 27.6%.", "HSE06 can hold up moments and open a false gap in a compound of a 4d or 5d metal that is really a metal, as many ruthenates and molybdates are.", "The remaining notes are on the crystal's structure and ground state.", "A U works against bonds between atoms of Mo or W, and favours moments in their place. In this crystal, atoms of Mo or W have moments, and their polyhedra share edges or faces. Not all such neighbours really bond. But if these do, their moments, their couplings and the gap may be false, and a form with shorter bonds may be more stable. An oxide may also seem much more stable than it is: of 36 with such moments, the U lowered the energy above the hull in 28, and by over 100 meV per atom in 11."]}, "run_times": {"this_property": ["HSE06 single point with band energies (24 atoms, 24 k-points, bands at 7 k-points, spin-polarised): 1.7 min on 16 vCPUs (Intel Xeon).", "PBEsol+U single point, 2 runs (24 atoms, 12 k-points, spin-polarised): 7 to 8 s each on 4 vCPUs (Intel Xeon 6975P-C).", "PBEsol+U search for the lowest filling of the orbitals (24 atoms, 12 k-points, spin-polarised, light settings): 2.4 min on 4 vCPUs (Intel Xeon 6975P-C).", "HSE06 single point with band energies (24 atoms, 24 k-points, bands at 7 k-points, spin-polarised): 4.6 min on 16 vCPUs (AMD EPYC).", "r²SCAN+U single point with independent-particle optics (24 atoms, 144 k-points, 72-point k-mesh for the optics, 209 bands, k·p interpolation between the k-points, spin-polarised): 1.7 min on 16 vCPUs (AMD EPYC).", "r²SCAN+U single point with independent-particle optics (24 atoms, 144 k-points, 1 k-point for the optics, 71 empty bands, spin-polarised): 73 s on 16 vCPUs (AMD EPYC).", "Together these used 2.6 vCPU-hours."]}}